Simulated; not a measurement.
{"formula": "MgCdGe2As4", "space_group": "I-4", "property": "point defect", "of": {"defect": "Li on Mg's site"}, "method": {"name": "r²SCAN+rVV10 supercell at one k-point, searched from several starting structures in PBEsol, corrected for its size, and set against HSE06's band edges", "program": "VASP 6.6.1, with our DFT code for the band edges and the permittivity, and pydefect 0.10.1 for the correction", "known_error": "Twenty-four acceptors' levels were 0.26 eV from measured ones on average, and mostly too deep; formation energies were 0.5 eV off for Schottky and Frenkel pairs, nearly all in halides, and a like calculation of neutral oxygen vacancies was 0.8 eV off."}, "notes": ["Charges from +1 to −1 were calculated, in a supercell of 48 atoms whose images lie 10.9 Å apart. There, at one mean-value k-point, away from Γ, VASP relaxed eight defect structures with PBEsol, and then, with r²SCAN+rVV10, the best at each charge that the defect held. A relaxation stops, often at its first step in the second functional, once it is predicted to gain under 4 meV more in the first or 8 meV in the second, and that gain is counted. One that runs out of steps may have up to 50 meV left. The size correction (after Kumagai and Oba) uses a static permittivity of 13.7 to 13.9 by axis.", "Only the nearest neighbours are listed, so longer bonds may be left out."], "caution": "The crystal's structure or ground state is in some doubt; see the notes after the results.", "structure": {"cell": {"a": 5.949, "c": 11.142}, "sites": [["Mg", "2a", 0, 0, 0], ["Cd", "2c", 0, 0.5, 0.25], ["Ge", "2b", 0, 0, 0.5], ["Ge", "2d", 0, 0.5, 0.75], ["As", "8g", 0.2232, 0.2532, 0.6232]], "relaxed_in": "r²SCAN+rVV10", "starting_structure": "a calculated one from the Open Quantum Materials Database"}, "values": {"host_band_gap_eV": 1.11, "stable_charges": [0, -1], "transition_levels": [{"charges": "0/-1", "above_valence_band_eV": 0.02, "below_conduction_band_eV": 1.09, "kind": "shallow acceptor"}], "formation_energy_with_fermi_level_at_valence_band_top_eV": {"0": 1.05, "-1": 1.08}, "formation_energy_with_fermi_level_in_mid_gap_eV": 0.52, "growth_for_these_energies": {"favours_the_defect": "most", "chemical_potentials_from_elements_at_0_K_eV": {"Li": -1.33, "Mg": -1.26}, "in_equilibrium_with": ["the phases into which the crystal would decompose, in its place", "solid GeAs₂ from the Materials Project", "solid GeAs from the Materials Project", "solid Mg₃As₂ from the Materials Project", "solid LiMgAs from the Materials Project"]}}, "ground_state": {"method": "r²SCAN+rVV10", "program": "our DFT code", "energy_above_hull_meV_per_atom": 6, "magnetic_order": "none"}, "notes_on_the_results": {"notes": ["Aligned by the mean electrostatic potential, HSE06's valence-band top lies 0.16 eV below r²SCAN+rVV10's, and its conduction-band bottom 0.18 eV above r²SCAN+rVV10's, whose gap is 0.78 eV with the supercell's settings. Unless it is said below, a deep level stays put while those edges move, so its depth changes by that edge's shift.", "The level (0/−1) is shallow: no deeper state of its hole was found by a search that began in PBEsol, and a hydrogen-like model with a calculated band mass of 0.33 free-electron masses binds it by roughly 0.024 eV.", "At a charge of −1, it has 4 As at 2.48 Å, where Mg had 4 As at 2.60 Å.", "These energies put the crystal 6 meV per atom above its competing phases of other formulas, which is within the functional's error, so it is taken as level with them, which narrows the chemical potentials' range or fixes them.", "With the Fermi level less than 0.04 eV below the conduction-band bottom its energy is below zero, so it would form until it had pushed the Fermi level back.", "The remaining notes are on the crystal's structure and ground state.", "At its size, the gap in r²SCAN+rVV10 is typically 20 to 40% too narrow, by our tests, and can be under half the real one."]}, "run_times": {"this_property": ["Our DFT code, r²SCAN single point, 2 runs (8 atoms): 10 s (4×4×4 k-mesh) and 13 s (200 k-points) on 4 vCPUs.", "Our DFT code, r²SCAN single point with band energies, 3 runs (8 atoms): from 9 s (128 k-points, bands at 3 k-points) to 23 s (128 k-points, bands at 97 k-points) on 4 vCPUs, summing to 45 s.", "Our DFT code, HSE06 single point with band energies (8 atoms, 75 k-points, bands at 2 k-points): 60 s on 16 vCPUs (AMD EPYC).", "Our DFT code, r²SCAN DFPT Γ-point phonons, permittivity and Born charges with their ground state (8 atoms, 200 k-points, further k-points of its own for the field's response): 2.7 min on 16 vCPUs (AMD EPYC).", "pydefect, finite-size charge corrections, 7 runs: 2 to 3 s each on 4 vCPUs, summing to 18 s.", "Its runs, timed or not, include those on the perfect crystal, and any on an element, but not those behind its hull of competing phases."]}}